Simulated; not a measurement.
{"formula": "TbPdAl", "space_group": "P-62m", "property": "electron–phonon coupling and superconductivity", "method": {"name": "Harmonic phonons and their coupling to the electrons by linear response in r²SCAN, without spin–orbit coupling, and then the isotropic Eliashberg equations, with an assumed μ* of 0.13, the conventional value (arXiv:cond-mat/9604124), which we take at the phonons' root mean square energy", "program": "our DFT code", "known_error": "In our tests on 39 superconductors it gave 0.3 to 5.5 times the measured transition temperature, and typically 1.3 times, on 20 its λ was typically 1.5 times the value inferred from experiment, and a few metals that hardly superconduct, or don't, got transitions of up to 12 K, but no crystal in those tests has 4f moments."}, "notes": ["The mesh of phonons stands for a supercell 12 Å wide. The electrons' smearing of 0.4 eV, with which the phonons were calculated, can hide a weak charge-density wave. For the sums over the Fermi surface, the phonons and their coupling were interpolated onto a much denser mesh.", "The 4f moments of Tb, which would break the pairs and could remove any transition, are left out.", "Our own script gets the gap at 0 K, which is Δ and not 2Δ, from the isotropic transition by Mitrović's fit, the coherence length from that gap, and the penetration depth from λ and the plasma energy, as means over directions for a crystal without defects.", "The remaining notes are on the crystal's structure and ground state.", "A real form can lie above another if it is made at high pressure or temperature. DFT can also misrank two forms, as r²SCAN puts rutile above anatase, and hcp Co above bcc.", "Tb is calculated as trivalent, with its 4f electrons held in the core, so their moment and levels are left out. Its PAW file is pslibrary's, regenerated with an added f projector that was set by agreement with VASP."], "caution": "Some of these results are doubtful; see the notes after them.", "structure": {"cell": {"a": 7.062, "c": 4.131}, "sites": [["Tb", "3f", 0.4172, 0, 0], ["Pd", "1a", 0, 0, 0], ["Pd", "2d", "1/3", "2/3", 0.5], ["Al", "3g", 0.7671, 0, 0.5]], "relaxed_in": "r²SCAN", "starting_structure": "a calculated one from the Materials Project"}, "values": {"electron_phonon_coupling_lambda": 0.47, "lambda_by_the_element_that_moves": {"Tb": 0.21, "Pd": 0.17, "Al": 0.09}, "three_lowest_branches_share_of_lambda_percent": 24, "most_strongly_coupled_share_of_the_zone_that_gives_half_of_lambda_percent": 46, "superconducting_temperature_without_4f_moments_K": 0.64, "superconducting_temperature_at_other_mu_star_without_4f_moments_K": {"0.10": 1.2, "0.16": 0.3}, "superconducting_temperature_anisotropic_without_4f_moments_K": 0.72, "superconducting_temperature_by_mcmillans_formula_without_4f_moments_K": 0.74, "superconducting_temperature_by_allen_and_dynes_formula_without_4f_moments_K": 0.76, "superconducting_gap_without_4f_moments_meV": 0.097, "london_penetration_depth_without_4f_moments_nm": 63, "coherence_length_without_4f_moments_nm": 620, "sommerfeld_coefficient_with_phonon_enhancement_mJ_per_K2_per_mol_of_formula_units": 6.6, "states_of_both_spins_at_fermi_level_per_eV_per_atom": 0.63, "plasma_energy_eV": 3.8, "root_mean_square_fermi_speed_1e6_m_per_s": 0.42, "coupling_weighted_logarithmic_mean_phonon_energy_meV": 12, "coupling_weighted_root_mean_square_phonon_energy_meV": 16, "lambda_times_mean_square_phonon_energy_meV2": 120, "phonon_energy_below_which_half_of_lambda_lies_meV": 12, "highest_phonon_energy_meV": 38}, "ground_state": {"method": "r²SCAN", "program": "our DFT code", "energy_above_hull_meV_per_atom": 11, "magnetic_order_without_4f_moments": "none"}, "notes_on_the_results": {"notes": ["The anisotropic transition temperature is from equations that let the gap vary over the Fermi surface, and follow the density of states away from the Fermi level. At a quarter of that temperature, the middle 90% of the states at the Fermi level have gaps of 0.078 to 0.124 meV, a spread of 44% of their mean. With a transition under 1 K, that spread is unsure, and isn't among the values.", "With an eighth of the points on the mesh for the Fermi surface, λ comes out within 1%, and the transition within 0.1 K. The full mesh's density of states is within 3% of the converged one. The phonons' own mesh wasn't refined. At q = (0, 0, 0.5) and q = (0.5, 0, 0.5) in the reciprocal axes of the cell that is given, where a distortion would double the primitive cell, the phonons are merely interpolated, so an instability there could be missed.", "The remaining notes are on the crystal's structure and ground state.", "The crystal lies 11 meV per atom above another structure of this formula, one from the Materials Project in space group Pnma."]}, "run_times": {"this_property": ["Our DFT code, r²SCAN single point, 2 runs (9 atoms): 4 s (96 k-points) and 10 s (588 k-points) on 4 vCPUs (AMD EPYC).", "Our DFT code, r²SCAN relaxation (9 atoms, 243 k-points, 4 steps): 10 s on 4 vCPUs (AMD EPYC).", "Our DFT code, r²SCAN DFPT electron–phonon coupling with its ground state, Boltzmann resistivity and Eliashberg equations (9 atoms, 324 k-points, 12-point q-mesh, 6,144-point fine k- and q-mesh): 9.0 min on 60 vCPUs (Intel Xeon).", "Together these used 9.0 vCPU-hours."]}}